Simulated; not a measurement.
{"formula": "Ba2SeS", "space_group": "R-3m", "property": "point defect", "of": {"defect": "interstitial H"}, "method": {"name": "r²SCAN+rVV10 supercell at one k-point, searched from several starting structures in PBEsol, corrected for its size, and set against HSE06's band edges", "program": "VASP 6.6.1, with our DFT code for the band edges and the permittivity, and pydefect 0.10.1 for the correction", "known_error": "Hydrogen's levels were 0.07 eV from measured ones on average in eight semiconductors; formation energies were 0.5 eV off for Schottky and Frenkel pairs, nearly all in halides, and a like calculation of neutral oxygen vacancies was 0.8 eV off."}, "notes": ["Charges from +1 to −1 were calculated, in a supercell of 48 atoms whose images lie 12.2 Å apart. There, at one mean-value k-point, away from Γ, VASP relaxed eleven defect structures with PBEsol, and then, with r²SCAN+rVV10, the best at each charge that the defect held. A relaxation stops, often at its first step in the second functional, once it is predicted to gain under 4 meV more in the first or 8 meV in the second, and that gain is counted. One that runs out of steps may have up to 50 meV left. The size correction (after Kumagai and Oba) uses a static permittivity of 12.3 to 12.4 by axis.", "Only its likeliest places were calculated, so a lower one may have been missed. Only the nearest neighbours are listed, so longer bonds may be left out. HSE06 often makes so wide a gap too narrow, by a few tenths of an eV or, in the widest, by over 2 eV, so levels may lie further from one edge or both than is given, and one just inside the true gap may be missed. The edges' error also passes into the formation energies of charged states, and of those with a shallow or localised carrier.", "The remaining notes are on the crystal's structure and ground state.", "The gap in r²SCAN+rVV10 is typically 20 to 30% too narrow, by our tests."], "values": {"host_band_gap_eV": 2.9, "stable_charges": [1, -1], "transition_levels": [{"charges": "+1/-1", "above_valence_band_eV": 1.82, "below_conduction_band_eV": 1.08}], "formation_energy_with_fermi_level_at_valence_band_top_eV": {"+1": -0.06, "-1": 3.58}, "formation_energy_with_fermi_level_in_mid_gap_eV": 1.39, "growth_for_these_energies": {"favours_the_defect": "most", "chemical_potentials_from_elements_at_0_K_eV": {"H": -0.71}, "in_equilibrium_with": ["H₂ gas at 1000 K and 1 bar"]}}, "structure": {"cell": {"a": 4.595, "c": 22.526}, "sites": [["Ba", "6c", 0, 0, 0.2473], ["Se", "3a", 0, 0, 0], ["S", "3b", 0, 0, 0.5]], "relaxed_in": "r²SCAN+rVV10", "starting_structure": "a calculated one from the Alexandria database"}, "ground_state": {"method": "r²SCAN+rVV10", "program": "our DFT code", "energy_above_hull_meV_per_atom": 4, "magnetic_order": "none"}, "notes_on_the_results": {"notes": ["Aligned by the mean electrostatic potential, HSE06's valence-band top lies 0.35 eV below r²SCAN+rVV10's, and its conduction-band bottom 0.28 eV above r²SCAN+rVV10's, whose gap is 2.27 eV with the supercell's settings. Unless it is said below, a deep level stays put while those edges move, so its depth changes by that edge's shift.", "The level (+1/−1) takes more than one electron at once (negative U), and there the charge 0 lies 0.46 eV higher with its electron self-trapped (and its self-interaction taken out).", "At a charge of +1, it has 1 S at 1.36 Å. At a charge of −1, it has 4 Ba at 2.59 Å, 3 S at 3.02 Å and 1 Se at 3.03 Å.", "The following capture's numbers are only for information, and aren't settled, since one of its two states is never stable. At a charge of 0 the defect can capture a hole from the valence-band top, which frees 2.28 eV. The atoms then move, by 4.4 amu^½ Å in mass-weighted distance, and give 1.27 eV to phonons, so the emission peaks at 1.01 eV. Of that relaxation, 0.20 eV is the correction for the cell's size, mostly for the ions' polarisation beyond it. The motion and its forces are only those within the cell. By the forces that set off that motion, the phonons' mean energy is 127 meV, and so the Huang–Rhys factor is 10. That makes the band 0.95 eV wide at half its height in the cold, and 0.95 eV at 300 K. The two states' parabolas cross 0.20 eV up, which is the classical barrier to capture without light. Any error in HSE06's gap passes into these energies. This capture is at the level (+1/0), 2.28 eV above the valence-band top and 0.62 eV below the conduction-band bottom. That isn't among the levels above, since the state at a charge of 0 misses being stable by 0.46 eV where it comes nearest. In that state the electron traps itself. 38% of its orbital is on one S, with 23% on one H nearby. The S's bond to H, of 1.36 Å, lengthens by 0.33 Å, and its 6 bonds to Ba, of 3.35 Å, shorten by between 0.03 and 0.15 Å. The S moves 0.18 Å relative to those neighbours.", "With the Fermi level at the valence-band top, the formation energy is 2.23 eV at a charge of 0. By these runs that charge is never stable.", "H₂ is taken as no richer than at 1000 K and 1 bar, and all else is at 0 K. Steam and hydrogen's other gaseous compounds are counted only as solids at 0 K, so in a crystal that hydrogen reduces easily the true formation energy is higher. With the Fermi level less than 0.06 eV above the valence-band top its energy is below zero, so it would form until it had pushed the Fermi level back."]}, "run_times": {"this_property": ["Our DFT code, r²SCAN single point, 2 runs (4 atoms): 4 s (64 k-points) and 5 s (256 k-points) on 4 vCPUs (AMD EPYC).", "Our DFT code, r²SCAN single point with band energies, 2 runs (4 atoms, 64 k-points): 5 s (bands at 9 k-points) and 6 s (bands at 48 k-points) on 4 vCPUs (AMD EPYC).", "Our DFT code, HSE06 single point (4 atoms, 64 k-points): 10 s on 16 vCPUs (Intel Xeon).", "Our DFT code, r²SCAN single point with band energies (4 atoms, 196 k-points, bands at 4 k-points): 10 s on 4 vCPUs (Intel Xeon).", "Our DFT code, r²SCAN DFPT Γ-point phonons, permittivity and Born charges with their ground state (4 atoms, 108 k-points, further k-points of its own for the field's response): 57 s on 4 vCPUs (Intel Xeon).", "pydefect, finite-size charge corrections, 16 runs: 2 s each on 4 vCPUs (AMD EPYC), summing to 32 s.", "Its runs, timed or not, include those on the perfect crystal, and any on an element, but not those behind its hull of competing phases."]}}